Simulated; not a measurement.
{"series": "Wet etching of Si(OH)₃–OZr(OH)₃, with 3 further water molecules", "what_changes": "the etchant", "about": "These values are gathered from the members' own records, and the series may have further members that aren't given here. A pair of members is compared in the methods that have both. The methods disagree on it if two put it in opposite orders, each by more than any stated margin, and it's otherwise too close to tell if one is within that margin. Signs are counted likewise. A percentage is null where the mean size is within the margin. Agreement between methods doesn't show that they're right.", "quantities": [{"quantity": "the free-energy barrier at 25 °C, in kJ/mol, as the largest rise from the separate reactants, their complex or an intermediate", "methods_and_checks": ["Each cluster is a free molecule, whose name gives the bond that breaks after a dash, or as atoms 1 and 2 of its SMILES, and one step's rate isn't a film's etch rate. The functionals' values are def2-TZVPD single points by PySCF 2.15.1, in SMD water unless another continuum is named, on B3LYP-D4's structures, which a learned potential proposed, and with B3LYP-D4's vibrations. Any CCSD(T) is Psi4 1.11's DLPNO, with MP2's correction to the basis limit and ωB97M-V's solvation. The separate reactants are the cluster alone, and the etchant with its waters, each at 1 mol/L but for water, which is pure. Every method's barrier is along the path whose top is the lowest found by ωB97M-V, though it may start from a minimum beside that path, and every method's highest free energy is on that same path, which needn't be the lowest by the other methods. These calculations missed their check against measurements. ωB97M-V's barriers are 13 kJ/mol (17%) off on average for molecules in water, and order 49 of 53 clearly different pairs rightly, but its differences are about as far off as the measured ones are large. Against films' etch rates it's 27 kJ/mol (30%) off for Si, Ge and their compounds, and 44 (54%) too low for metals' oxides. It orders only 24 of 35 clear pairs of films rightly, and wrongly makes nitride faster than silica in dilute HF, and Ge slower than Si in H₂O₂.", "A metal starts with at most four neighbours here, fewer than it has in many solids, and so may react far more easily than its film. Its levels include its uptake of water, which is taken to be fast, so they aren't like for like with a nonmetal's. It can take up only the case's own few waters, which it shares with any second metal, so it may still have too few.", {"for": ["OH⁻", "H₃O⁺ (hydrolysis)", "water, helped by H₃PO₄"], "about": "Water's own path also runs in such a bath, so a barrier above water's doesn't mean that this etchant slows the step."}, {"for": ["HF with H₃O⁺"], "about": "The etchant's parts start together, and the cost of bringing them together from a dilute bath is left out."}], "members": [{"member": "water", "note": "Associative.", "ωB97M-V": 77.7, "PBE0-D3(BJ)": 78.7, "r²SCAN-D4": 71.4, "LC-ωPBE-D3(BJ)": 74.4, "ωB97M-V in C-PCM": 89.3}, {"member": "OH⁻", "note": "Associative.", "ωB97M-V": 76.5, "PBE0-D3(BJ)": 83.1, "r²SCAN-D4": 80.0, "LC-ωPBE-D3(BJ)": 77.2, "ωB97M-V in C-PCM": 83.1}, {"member": "H₃O⁺ (hydrolysis)", "note": "Associative.", "ωB97M-V": 75.4, "PBE0-D3(BJ)": 77.6, "r²SCAN-D4": 73.5, "LC-ωPBE-D3(BJ)": 74.8, "ωB97M-V in C-PCM": 77.7}, {"member": "HF", "note": "Associative.", "ωB97M-V": 64.8, "PBE0-D3(BJ)": 69.8, "LC-ωPBE-D3(BJ)": 67.3}, {"member": "F⁻", "note": "Associative.", "ωB97M-V": 68.0, "ωB97M-V in C-PCM": 73.6}, {"member": "HF₂⁻", "note": "Associative.", "ωB97M-V": 45.8, "PBE0-D3(BJ)": 53.0, "r²SCAN-D4": 47.0, "LC-ωPBE-D3(BJ)": 50.6, "ωB97M-V in C-PCM": 43.6}, {"member": "HF with H₃O⁺", "note": "Associative. Its zero leaves out the coming together of HF and H₃O⁺ from a dilute bath, whose free energy is +21 kJ/mol by ωB97M-V at 1 mol/L, from three waters round each.", "ωB97M-V": 48.4, "PBE0-D3(BJ)": 49.4, "r²SCAN-D4": 44.9, "LC-ωPBE-D3(BJ)": 48.2, "ωB97M-V in C-PCM": 42.4}, {"member": "H₃PO₄", "note": "Associative.", "ωB97M-V": 68.7, "PBE0-D3(BJ)": 74.4, "r²SCAN-D4": 70.2, "LC-ωPBE-D3(BJ)": 69.5, "ωB97M-V in C-PCM": 69.3}, {"member": "water, helped by H₃PO₄", "note": "Associative. Its record lists a doubt.", "ωB97M-V": 79.7, "PBE0-D3(BJ)": 81.6, "r²SCAN-D4": 78.7, "LC-ωPBE-D3(BJ)": 81.1, "ωB97M-V in C-PCM": 85.5}]}, {"quantity": "the path's highest free energy above the separate reactants at 25 °C, in kJ/mol", "methods_and_checks": ["Each cluster is a free molecule, whose name gives the bond that breaks after a dash, or as atoms 1 and 2 of its SMILES, and one step's rate isn't a film's etch rate. The functionals' values are def2-TZVPD single points by PySCF 2.15.1, in SMD water unless another continuum is named, on B3LYP-D4's structures, which a learned potential proposed, and with B3LYP-D4's vibrations. Any CCSD(T) is Psi4 1.11's DLPNO, with MP2's correction to the basis limit and ωB97M-V's solvation. The separate reactants are the cluster alone, and the etchant with its waters, each at 1 mol/L but for water, which is pure. Every method's barrier is along the path whose top is the lowest found by ωB97M-V, though it may start from a minimum beside that path, and every method's highest free energy is on that same path, which needn't be the lowest by the other methods. These calculations missed their check against measurements. ωB97M-V's barriers are 13 kJ/mol (17%) off on average for molecules in water, and order 49 of 53 clearly different pairs rightly, but its differences are about as far off as the measured ones are large. Against films' etch rates it's 27 kJ/mol (30%) off for Si, Ge and their compounds, and 44 (54%) too low for metals' oxides. It orders only 24 of 35 clear pairs of films rightly, and wrongly makes nitride faster than silica in dilute HF, and Ge slower than Si in H₂O₂.", "A metal starts with at most four neighbours here, fewer than it has in many solids, and so may react far more easily than its film. Its levels include its uptake of water, which is taken to be fast, so they aren't like for like with a nonmetal's. It can take up only the case's own few waters, which it shares with any second metal, so it may still have too few.", {"for": ["OH⁻", "H₃O⁺ (hydrolysis)", "water, helped by H₃PO₄"], "about": "Water's own path also runs in such a bath, so a barrier above water's doesn't mean that this etchant slows the step."}, {"for": ["HF with H₃O⁺"], "about": "The etchant's parts start together, and the cost of bringing them together from a dilute bath is left out."}], "members": [{"member": "water", "ωB97M-V": 36.0, "PBE0-D3(BJ)": 47.7, "r²SCAN-D4": 27.0, "LC-ωPBE-D3(BJ)": 38.0, "ωB97M-V in C-PCM": 21.9}, {"member": "OH⁻", "ωB97M-V": 1.4, "PBE0-D3(BJ)": 24.5, "r²SCAN-D4": 5.1, "LC-ωPBE-D3(BJ)": 14.2, "ωB97M-V in C-PCM": -26.1}, {"member": "H₃O⁺ (hydrolysis)", "ωB97M-V": 18.1, "PBE0-D3(BJ)": 35.5, "r²SCAN-D4": 21.0, "LC-ωPBE-D3(BJ)": 27.0, "ωB97M-V in C-PCM": 1.0}, {"member": "HF", "ωB97M-V": 9.8, "PBE0-D3(BJ)": 27.9, "LC-ωPBE-D3(BJ)": 16.9}, {"member": "F⁻", "ωB97M-V": 25.3, "ωB97M-V in C-PCM": -0.3}, {"member": "HF₂⁻", "ωB97M-V": 8.1, "PBE0-D3(BJ)": 23.9, "r²SCAN-D4": -2.3, "LC-ωPBE-D3(BJ)": 18.9, "ωB97M-V in C-PCM": -16.8}, {"member": "HF with H₃O⁺", "ωB97M-V": -35.2, "PBE0-D3(BJ)": -18.2, "r²SCAN-D4": -33.5, "LC-ωPBE-D3(BJ)": -29.5, "ωB97M-V in C-PCM": -50.6}, {"member": "H₃PO₄", "ωB97M-V": 6.4, "PBE0-D3(BJ)": 21.0, "r²SCAN-D4": 4.8, "LC-ωPBE-D3(BJ)": 10.5, "ωB97M-V in C-PCM": -9.9}, {"member": "water, helped by H₃PO₄", "ωB97M-V": 12.8, "PBE0-D3(BJ)": 26.0, "r²SCAN-D4": 10.9, "LC-ωPBE-D3(BJ)": 17.6, "ωB97M-V in C-PCM": 1.1}]}, {"quantity": "the free energy of the whole reaction with the neutral reagent, between separate molecules with no explicit water at 25 °C, in kJ/mol", "methods_and_checks": ["Each cluster is a free molecule, whose name gives the bond that breaks after a dash, or as atoms 1 and 2 of its SMILES, and one step's rate isn't a film's etch rate. The functionals' values are def2-TZVPD single points by PySCF 2.15.1, in SMD water unless another continuum is named, on B3LYP-D4's structures, which a learned potential proposed, and with B3LYP-D4's vibrations. Any CCSD(T) is Psi4 1.11's DLPNO, with MP2's correction to the basis limit and ωB97M-V's solvation. The separate reactants are the cluster alone, and the etchant with its waters, each at 1 mol/L but for water, which is pure.", "Against eight measured equilibria, ωB97M-V's net reactions are 28 kJ/mol (109%) too favourable for the four in which HF replaces a borate's OH, and 6 (47%) off on average for the rest.", {"for": ["HF"], "about": "Against the NBS tables (Wagman et al., J. Phys. Chem. Ref. Data 11, Suppl. 2, 1982), ωB97M-V in SMD hydrates a lone HF 14 kJ/mol (43%) too weakly, and a water 4 kJ/mol (16%) too strongly, which by itself makes the side with HF too high."}], "members": [{"member": "water", "ωB97M-V": 12.7, "PBE0-D3(BJ)": 13.3, "r²SCAN-D4": 11.0, "LC-ωPBE-D3(BJ)": 14.9, "CCSD(T)": 15.8, "ωB97M-V in C-PCM": 12.4}, {"member": "HF", "ωB97M-V": -21.4, "PBE0-D3(BJ)": -19.5, "r²SCAN-D4": -25.3, "LC-ωPBE-D3(BJ)": -18.1, "CCSD(T)": -19.3, "ωB97M-V in C-PCM": -19.4}, {"member": "H₃PO₄", "ωB97M-V": 20.1, "PBE0-D3(BJ)": 20.3, "r²SCAN-D4": 19.4, "LC-ωPBE-D3(BJ)": 20.5, "CCSD(T)": 21.5, "ωB97M-V in C-PCM": 18.0}], "agreement": {"margin": 4.0, "all methods": {"on_each_member's_sign": {"agree": 3, "disagree": 0}, "on_each_pair's_order": {"agree": 3, "disagree": 0}}, "PBE0-D3(BJ) against ωB97M-V": {"on_each_member's_sign": {"agree": 3, "disagree": 0}, "on_each_pair's_order": {"agree": 3, "disagree": 0}, "mean_difference": 0.9, "mean_absolute_difference_as_percent_of_the_mean_size": 5.0, "mean_absolute_difference_in_changes_between_members_as_percent_of_their_mean_size": 4.1}, "r²SCAN-D4 against ωB97M-V": {"on_each_member's_sign": {"agree": 3, "disagree": 0}, "on_each_pair's_order": {"agree": 3, "disagree": 0}, "mean_difference": -2.1, "mean_absolute_difference_as_percent_of_the_mean_size": 11.6, "mean_absolute_difference_in_changes_between_members_as_percent_of_their_mean_size": 7.7}, "LC-ωPBE-D3(BJ) against ωB97M-V": {"on_each_member's_sign": {"agree": 3, "disagree": 0}, "on_each_pair's_order": {"agree": 3, "disagree": 0}, "mean_difference": 1.97, "mean_absolute_difference_as_percent_of_the_mean_size": 10.9, "mean_absolute_difference_in_changes_between_members_as_percent_of_their_mean_size": 7.0}, "CCSD(T) against ωB97M-V": {"on_each_member's_sign": {"agree": 3, "disagree": 0}, "on_each_pair's_order": {"agree": 3, "disagree": 0}, "mean_difference": 2.2, "mean_absolute_difference_as_percent_of_the_mean_size": 12.2, "mean_absolute_difference_in_changes_between_members_as_percent_of_their_mean_size": 4.1}, "ωB97M-V in C-PCM against ωB97M-V": {"on_each_member's_sign": {"agree": 3, "disagree": 0}, "on_each_pair's_order": {"agree": 3, "disagree": 0}, "mean_difference": -0.133, "mean_absolute_difference_as_percent_of_the_mean_size": 8.1, "mean_absolute_difference_in_changes_between_members_as_percent_of_their_mean_size": 9.9}}}]}